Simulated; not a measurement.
{"formula": "Sc2TeS2", "space_group": "Immm", "property": "point defect", "of": {"defect": "F on Te's site"}, "method": {"name": "DD-RSH-CAM supercell at one k-point, with the atoms held where r²SCAN+rVV10 left them after a search in PBEsol, and corrected for its size", "program": "VASP 6.6.1, with our DFT code for the band gap and the permittivities, and pydefect 0.10.1 for the correction", "known_error": "Seventeen donors' levels were 0.19 eV from measured ones on average, but the six deeper than 0.1 eV were 0.4 off and the worst 1.7."}, "notes": ["Charges from +1 to −1 were calculated, in a supercell of 50 atoms whose images lie 10.9 Å apart. There, at one mean-value k-point, away from Γ, VASP relaxed nine defect structures with PBEsol, and then, with r²SCAN+rVV10, the best at each charge that the defect held. A relaxation stops, often at its first step in the second functional, once it is predicted to gain under 4 meV more in the first or 8 meV in the second, and that gain is counted. One that runs out of steps may have up to 50 meV left. The size correction (after Kumagai and Oba) uses a static permittivity of 17 to 24 by axis.", "Only the nearest neighbours are listed, so longer bonds may be left out.", "A shallow level's depth isn't the hybrid's own, since the model takes its mass and permittivity from the study in r²SCAN.", "The remaining notes are on the crystal's structure and ground state.", "Without spin–orbit coupling, a narrow gap in r²SCAN+rVV10 of a compound of Sb, Te, Hg or Tl can be too wide as well as too narrow."], "caution": "Some of these results are doubtful; see the notes after them.", "values": {"host_band_gap_eV": 1.77, "stable_charges": [1, 0], "further_charges_may_be_stable": true, "transition_levels": [{"charges": "+1/0", "above_valence_band_eV": 1.74, "below_conduction_band_eV": 0.03, "kind": "shallow donor"}]}, "structure": {"cell": {"a": 3.9, "b": 5.079, "c": 12.531}, "sites": [["Sc", "4i", 0, 0, 0.1707], ["Te", "2b", 0, 0.5, 0.5], ["S", "4j", 0.5, 0, 0.3044]], "relaxed_in": "r²SCAN+rVV10", "starting_structure": "a calculated one, made by putting other elements into a structure from the Materials Project or the Crystallography Open Database and relaxing it with the learned potential PET-OMat"}, "ground_state": {"method": "r²SCAN+rVV10", "program": "our DFT code", "energy_above_hull_meV_per_atom": 25, "magnetic_order": "none"}, "notes_on_the_results": {"notes": ["VASP then ran DD-RSH-CAM on two of the defect's structures and on the perfect cell, with the atoms held. Those are the states that were stable in r²SCAN or might become so, and the hybrid hasn't tested any other charge. The valence-band top is the perfect cell's highest level, moved by r²SCAN's step from its k-point to the true top, and the gap of 1.8 eV is DD-RSH-CAM's by our DFT code. These values leave out spin–orbit coupling, which narrows the ground state's gap by 0.08 eV. DD-RSH-CAM's share of exact exchange falls from 100% at short range to 11% at long range, which is the inverse of the crystal's electronic permittivity, and is half way between at 0.4 Å.", "As the Fermi level rises through the gap, the defect's charge goes from +1 to 0. (+1/0) is shallow: no deeper state of its electron was found, and a hydrogen-like model with a calculated band mass of 0.64 free-electron masses binds it by roughly 0.025 eV. No negative state was found to be stable in the gap.", "Counting from the valence-band top, the study from r²SCAN+rVV10's energies, in HSE06's gap of 1.5 eV, has (+1/0) shallow, about 0.025 eV from the conduction-band bottom by a hydrogen-like model.", "At a charge of +1, it has 2 Sc at 2.08 Å, where Te had 4 Sc at 2.89 Å (of which 2 Sc are now 3.99 Å away), and lies 1.0 Å off the site.", "In DD-RSH-CAM some of the charge is in a band at a charge of 0, so that state is left out.", "At a charge of −1 the extra electrons spread widely from each of the search's usual starting structures that settled in PBEsol, whose conduction band lies too low. So three distorted starting structures were relaxed again at a k-point where that band lies 0.17 eV higher. None gave a settled structure with those electrons localised in the gap. A DX centre isn't ruled out.", "These further numbers aren't settled. A state at a charge of 0 isn't counted, since some of the charge is in a band. If it is counted, then by DD-RSH-CAM's own states, at +1 and 0, (+1/0) lies 0.01 eV inside the conduction band. The energy of so spread an electron depends on the cell. At its one k-point, the perfect crystal's lowest empty level lies 0.31 eV above the conduction-band bottom, and the electron gains up to 0.19 eV by exchange with itself."]}, "run_times": {"this_property": ["Our DFT code, r²SCAN DFPT permittivity and Born charges with their ground state (5 atoms, 144 k-points, 576-point k-mesh for the density and further k-points of its own for the field's response): 72 s on 4 vCPUs (AMD EPYC).", "Our DFT code, RPA@r²SCAN dielectric matrix at one q-point with its ground state (5 atoms, 9 k-points, 1,114 empty bands, 150 eV screening cutoff): 15 s on 16 vCPUs (Intel Xeon).", "Our DFT code, DD-RSH-CAM single point (5 atoms, 144 k-points): 43 s on 16 vCPUs (Intel Xeon).", "Our DFT code, DD-RSH-CAM's screened stand-in single point with band energies (5 atoms, 144 k-points, bands at 6 k-points): 74 s on 16 vCPUs (Intel Xeon).", "Our DFT code, r²SCAN single point, 2 runs (5 atoms): 5 s (72 k-points) and 12 s (320 k-points) on 4 vCPUs (AMD EPYC).", "Our DFT code, r²SCAN single point with band energies, 3 runs (5 atoms, 72 k-points): from 7 s (bands at 12 k-points) to 46 s (bands at 109 k-points) on 4 vCPUs, summing to 61 s.", "Our DFT code, HSE06 single point with band energies (5 atoms, 144 k-points, bands at 6 k-points): 1.8 min on 16 vCPUs (Intel Xeon).", "Our DFT code, r²SCAN single point with band energies (5 atoms, 243 k-points, bands at 4 k-points): 4 s on 4 vCPUs (AMD EPYC 9R45).", "Our DFT code, r²SCAN DFPT Γ-point phonons, permittivity and Born charges with their ground state (5 atoms, 144 k-points, 576-point k-mesh for the density and further k-points of its own for the field's response): 1.9 min on 4 vCPUs (Intel Xeon Platinum 8375C).", "pydefect, finite-size charge corrections, 9 runs: 2 to 4 s each on 4 vCPUs, summing to 24 s.", "Its runs, timed or not, include those on the perfect crystal, and the semilocal search for the defect's structures."]}}